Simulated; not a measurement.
{"formula": "In5As3S3", "space_group": "Pmm2", "property": "surface energy and band edges", "of": {"face": "(0 1 1)", "terminations": ["0.5 As (out of AsS), with In at 1.41 Å beneath it as cut", "As0.5S (out of AsS), with In at 0.30 Å and In at 0.55 Å beneath it as cut"]}, "method": {"name": "r²SCAN+rVV10 on a slab", "program": "dft"}, "notes": ["The cut shares one plane's atoms unevenly between the two sides, and a face that ends in a whole plane can have very different values.", "The cut breaks 5.2 In–As (2.60 to 2.63 Å) and 1.7 In–S (2.50 Å) bonds per nm², for the two new faces together.", "The slab's two sides differ, so its energy and stress are their means, and any pair of numbers is in the order of the terminations.", "The slab is bare and stoichiometric. A learned potential (PET-OMat) chose its cut."], "caution": "Some of these results are doubtful; see the notes after them.", "structure": {"cell": {"a": 4.167, "b": 12.451, "c": 5.933}, "sites": [["In", "1a", 0, 0, 0], ["In", "2g", 0, 0.3485, 0.0274], ["In", "2h", 0.5, 0.1768, 0.5052], ["As", "1c", 0.5, 0, 0.2634], ["As", "2g", 0, 0.1779, 0.7669], ["S", "1b", 0, 0.5, 0.7775], ["S", "2h", 0.5, 0.3461, 0.2776]], "relaxed_in": "r²SCAN+rVV10", "starting_structure": "a calculated one, made by putting other elements into a structure from the Materials Project or the Crystallography Open Database and relaxing it with the learned potential PET-OMat", "slab": {"atoms": 66, "thickness_A": 16.1, "surface_cell": {"a": 8.33, "b": 13.79, "gamma": 90.0}}}, "values": {"mean_surface_energy_J_per_m2": null, "ionisation_energy_eV": null, "electron_affinity_eV": null}, "ground_state": {"method": "r²SCAN+rVV10", "program": "dft", "energy_above_hull_meV_per_atom": 55, "magnetic_order": "none"}, "notes_on_the_results": {"notes": ["As cut, the slab seems to have an electric field inside, from a polar cut or from charge that passes between its sides, and it wasn't relaxed. Another termination of this face needn't have one. Such a field tilts a slab's levels, and makes its energy depend on its thickness. So its figures are unreliable, and none is given as a value.", "The remaining notes are on the crystal's structure and ground state.", "At its size, the gap in r²SCAN+rVV10 is typically 20 to 40% too narrow, by our tests, and can be under half the real one."], "on_the_method": {"known_error": "None applies, since it gives no value."}}, "run_times": {"this_property": ["The learned potential PET-OMat, first guess at the structure, which DFT may not use (11 atoms): 7 s on 4 vCPUs (Intel Xeon).", "The learned potential PET-OMat, screening and relaxations of candidate slabs, 5 runs (at most 128 atoms): from 42 s (1 face) to 7.1 min (13 faces) on 16 vCPUs, summing to 13 min.", "r²SCAN+rVV10 single point, 25 runs: from 16 s (22 atoms, 35 k-points, cell with vacuum) to 4.5 min (55 atoms, 50 k-points, cell with vacuum) on 16 vCPUs (AMD EPYC), summing to 43 min.", "r²SCAN+rVV10 single point, 2 runs (11 atoms): 11 s (12 k-points, cell with vacuum) and 25 s (135 k-points) on 4 vCPUs (AMD EPYC).", "r²SCAN+rVV10 single point, 4 runs: from 11 s (11 atoms, 105 k-points) to 45 s (22 atoms, 81 k-points) on 4 vCPUs, summing to 1.9 min.", "r²SCAN+rVV10 relaxation in a fixed cell (11 atoms, 24 k-points, cell with vacuum, 6 steps): 31 s on 4 vCPUs (AMD EPYC).", "r²SCAN+rVV10 relaxation in a fixed cell, 3 runs (cell with vacuum): from 29 s (22 atoms, 24 k-points, 5 steps) to 4.4 min (110 atoms, 4 k-points, 9 steps) on 16 vCPUs (AMD EPYC), summing to 6.3 min.", "r²SCAN+rVV10 single point with band energies, 2 runs (cell with vacuum): 36 s (22 atoms, 35 k-points, bands at 33 k-points) and 6.4 min (110 atoms, 9 k-points, bands at 12 k-points) on 16 vCPUs (AMD EPYC).", "r²SCAN+rVV10 single point with band energies (11 atoms, 64 k-points, bands at 1 k-point): 14 s on 4 vCPUs (AMD EPYC).", "HSE06 single point with band energies (11 atoms, 64 k-points, bands at 1 k-point): 29 s on 16 vCPUs (AMD EPYC).", "HSE06 single point, 2 runs (cell with vacuum): 20 s (11 atoms, 12 k-points) and 6.4 min (66 atoms, 4 k-points) on 16 vCPUs (AMD EPYC).", "Together these used 21 vCPU-hours.", "These runs were for 9 cuts of its faces together."]}}